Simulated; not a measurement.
{"formula": "SrZn2O3", "space_group": "Immm", "property": "point defect", "of": {"defect": "interstitial H"}, "method": {"name": "DD-RSH-CAM supercell at one k-point, with the atoms held where r²SCAN left them after a search in PBEsol, and corrected for its size", "program": "VASP 6.6.1, with our DFT code for the band gap and the permittivities, and pydefect 0.10.1 for the correction", "known_error": "Hydrogen's levels were 0.13 eV from measured ones on average in eight semiconductors."}, "notes": ["Charges from +1 to −1 were calculated, in a supercell of 54 atoms whose images lie 9.6 Å apart. There, at one mean-value k-point, away from Γ, VASP relaxed 13 defect structures with PBEsol, and then, with r²SCAN, the best at each charge that the defect held. A relaxation stops, often at its first step in the second functional, once it is predicted to gain under 4 meV more in the first or 8 meV in the second, and that gain is counted. One that runs out of steps may have up to 50 meV left. The size correction (after Kumagai and Oba) uses a static permittivity of 13 to 31 by axis.", "Only its likeliest places were calculated, so a lower one may have been missed. Only the nearest neighbours are listed, so longer bonds may be left out.", "In our tests on nine oxides of Zn, Cd or main-group metals, DD-RSH-CAM's gap was always wider than the measured one, by 0.7 eV on average. So this gap may be too wide, and levels may lie nearer one edge or both than is given.", "The remaining notes are on the crystal's structure and ground state.", "The gap of an oxide of Zn, Cd, In or tetravalent Sn in r²SCAN is often half the real one."], "structure": {"cell": {"a": 3.322, "b": 4.261, "c": 10.433}, "sites": [["Sr", "2a", 0, 0, 0], ["Zn", "4i", 0, 0, 0.3119], ["O", "2c", 0.5, 0.5, 0], ["O", "4j", 0.5, 0, 0.1986]], "relaxed_in": "r²SCAN", "starting_structure": "a calculated one from the Open Quantum Materials Database"}, "values": {"host_band_gap_eV": 4.38, "stable_charges": [1, -1], "transition_levels": [{"charges": "+1/-1", "above_valence_band_eV": 3.92, "below_conduction_band_eV": 0.46}]}, "ground_state": {"method": "r²SCAN", "program": "our DFT code", "energy_above_hull_meV_per_atom": 33, "magnetic_order": "none"}, "notes_on_the_results": {"notes": ["VASP then ran DD-RSH-CAM on three of the defect's structures and on the perfect cell, with the atoms held. Those are the states that were stable in r²SCAN or might become so, and the hybrid hasn't tested any other charge. The valence-band top is the perfect cell's highest level, moved by r²SCAN's step from its k-point to the true top, and the gap of 4.4 eV is DD-RSH-CAM's by our DFT code. DD-RSH-CAM's share of exact exchange falls from 100% at short range to 24% at long range, which is the inverse of the crystal's electronic permittivity, and is half way between at 0.3 Å.", "As the Fermi level rises through the gap, the defect's charge goes from +1 to −1. (+1/−1) lies 3.92 eV above the valence-band top and 0.46 eV below the conduction-band bottom. It takes more than one electron at once (negative U), and there the charge 0 lies 0.45 eV higher by a hydrogen-like estimate.", "Counting from the valence-band top, the study from r²SCAN's energies, in HSE06's gap of 3.0 eV, has (+1/−1) at 2.82 eV. That puts (+1/−1) 0.17 eV below HSE06's conduction-band bottom.", "At a charge of +1, it has 1 O at 1.05 Å. At a charge of −1, it has 2 Zn at 1.72 Å and 2 Sr at 2.43 Å."]}, "run_times": {"this_property": ["Our DFT code, r²SCAN DFPT permittivity and Born charges with their ground state (6 atoms, 200 k-points, further k-points of its own for the field's response): 25 s on 4 vCPUs (Intel Xeon Platinum 8259CL).", "Our DFT code, RPA@r²SCAN dielectric matrix at one q-point with its ground state (6 atoms, 9 k-points, 663 empty bands, 150 eV screening cutoff): 8 s on 4 vCPUs (AMD EPYC).", "Our DFT code, DD-RSH-CAM single point (6 atoms, 144 k-points): 19 s on 16 vCPUs (AMD EPYC).", "Our DFT code, DD-RSH-CAM's screened stand-in single point with band energies (6 atoms, 144 k-points, bands at 1 k-point): 25 s on 16 vCPUs (AMD EPYC).", "Our DFT code, r²SCAN single point (6 atoms, 144 k-points): 5 s on 4 vCPUs (AMD EPYC).", "Our DFT code, HSE06 single point with band energies (6 atoms, 144 k-points, bands at 1 k-point): 15 s on 16 vCPUs (AMD EPYC).", "Our DFT code, r²SCAN single point with band energies (6 atoms, 243 k-points, bands at 4 k-points): 7 s on 4 vCPUs (AMD EPYC).", "Our DFT code, r²SCAN DFPT Γ-point phonons, permittivity and Born charges with their ground state (6 atoms, 200 k-points, further k-points of its own for the field's response): 13 s on 16 vCPUs (AMD EPYC).", "pydefect, finite-size charge corrections, 15 runs: 2 to 3 s each on 4 vCPUs (AMD EPYC), summing to 42 s.", "Its runs, timed or not, include those on the perfect crystal, and the semilocal search for the defect's structures."]}}